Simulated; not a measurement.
{"title": "an adsorbed Nb atom taking Cl from the terrace, and leaving as NbCl, on Nb(110) with 1 Cl on the cell's terrace", "sort": "a metal adatom's uptake of a ligand, and its desorption", "process": "chemical etching, by neutral molecules or atoms in a vacuum, with no ions, light or solvent", "equation": "*Nb + *Cl → NbCl(g)", "notation": "A star marks an atom or group that is bound to the metal, and (g) one molecule in the gas. The adatom is written with every ligand that touches it, whether or not that also touches the terrace.", "surface": "Nb(110), with one Nb adatom as *Nb, and 1 further Cl on the terrace in each cell (0.8 per nm²). A learned potential relaxed 240 arrangements, and DFT 3 of the lowest that have just those ligands on the adatom, a further Cl near it and a whole terrace. The lowest that kept those ligands and the terrace in DFT is used, and another form may be lower.", "series": [{"series": "A metal's adatom takes a ligand from the terrace and desorbs (the element that it takes: Cl; the atoms of that element that it already has: 0; its other ligands, which are O atoms: 0; the atoms of that element on the cell's terrace: 1)", "what_changes": "the metal and its face", "here": "Nb on Nb(110)"}, {"series": "A metal's adatom takes a ligand from the terrace and desorbs (the metal and its face: Nb on Nb(110); the atoms of that element that it already has: 0; its other ligands, which are O atoms: 0; the atoms of that element on the cell's terrace: 1)", "what_changes": "the element that it takes", "here": "Cl"}, {"series": "A metal's adatom takes a ligand from the terrace and desorbs (the metal and its face: Nb on Nb(110); the element that it takes: Cl; its other ligands, which are O atoms: 0; the atoms of that element on the cell's terrace: 1)", "what_changes": "the atoms of that element that it already has", "here": 0}, {"series": "A metal's adatom takes a ligand from the terrace and desorbs (the metal and its face: Nb on Nb(110); the element that it takes: Cl; the atoms of that element that it already has: 0; the atoms of that element on the cell's terrace: 1)", "what_changes": "its other ligands, which are O atoms", "here": 0}], "method": {"slab": "The slab was cut from the bulk crystal, with 4 atomic layers. The lowest 2 are held at the bulk's places. For this record DFT relaxed all but the 32 held atoms of the slab's 66 (Nb₆₅Cl), in a periodic cell of 11.41 by 11.41 Å at 109° (1.23 nm²) that is 22.5 Å high.", "dft": "Plane-wave PAW DFT, with a cutoff of 510 eV (around which the plane waves fade out), a 3×3 mesh of k-points centred on Γ, Gaussian smearing of 0.2 eV and a dipole correction. Each gas is one molecule in a box, at the same cutoff. Structures were converged on r²SCAN+rVV10's own forces, to 0.03 eV/Å unless a doubt says otherwise, by our optimiser, in which a learned potential only chooses the next point. Each energy is then a single point with a search for lower electronic states, magnetic ones included. The values in rev-vdW-DF2 and RPBE are such single points on r²SCAN+rVV10's structures, and not those methods' own minima or saddles. RPBE has no dispersion term, so can put a state that dispersion binds, as it does a large adsorbed molecule, far too high.", "search": "Paths were searched with the potential PET-MAD (PET-MAD-S 1.6, learned from r²SCAN without spin), with D3(BJ) added. From 2 choices of reacting atoms it relaxed 96 poses with the bonds half made, tried to climb from 3 of them to saddles, and drove the bonds from 10 other starts, and found 10 paths, repeats included. The choices were of these sorts: with Cl pulled along the terrace; with Cl pulled off the terrace. 3 of the lowest paths were then tried in DFT. Each saddle has a negative curvature in DFT, and was followed down on both sides. A lower path, or another reaction altogether, may exist. Beside those counts, a second search from 23 new starts, with another learned potential, offered DFT two further paths. DFT's choice at that stage came from it. Lastly, a learned potential tried 113 hops, turns and uptakes, in search of a lower route, with any minima that the terrace's symmetry or an exchange of like atoms relates taken as one. DFT sized 1 route, by a few steps of relaxation at new minima, and across the proposed modes of new saddles. The record gives the best that DFT then followed, with each saddle converged and followed down on both sides. Not every saddle's vibrations were calculated, and at those without, only a few directions were tested for a second negative curvature.", "zero_point_terms": "They are harmonic, from the vibrations of 8 atoms at and around the reacting bonds, with all the others held.", "warnings": "The optimiser's points go through the program's interface for dynamics, which can warn of a trajectory's energy whenever the search jumps to an unrelated structure. A real change of electronic state at a given structure shows against its single point, and is then listed as a doubt."}, "known_errors": ["This sort of step hasn't been checked against measurements. In a related check of 14 measured bonds of H, O, Cl and I atoms to metals, r²SCAN+rVV10 overbound by a mean 12% (28% in the four with a halogen), where RPBE erred by 5%.", "In 25 such steps whose site and path were searched again, from other seeds and harder, the barrier moved by a mean 0.09 eV (16%). It fell by 0.1 to 0.2 eV in four, and rose by 0.1 to 0.5 eV in six. ", "Energies are electronic ones, extrapolated to no smearing, with no zero-point, thermal or entropy terms and no spin–orbit coupling. They hold for this slab and coverage, and the slab's size wasn't varied for this case.", "The adatom stands for one that a step edge, an ion or earlier etching has supplied, and the cost of making it isn't included. Real metals often etch through a thicker reacted layer, or as dimers and trimers, which weren't calculated."], "doubts": ["The leaving molecule has an open shell, for which semilocal DFT without spin–orbit coupling is less sure. That bears only on the energies to the gas.", "Some of these results are doubtful; see the notes after them."], "reacting_bonds": {"mechanism_searched": "The adatom binds one more Cl, which may also stay bound to the terrace. The path ends at the adsorbed NbCl, if that has a minimum, and the desorption is then given only as an energy.", "bonds_to_form": ["Nb65–Cl66"], "bonds_free_to_break_or_stay": ["Nb57–Cl66", "Nb58–Cl66", "Nb62–Cl66"]}, "outcome": "5 saddles were found on the path. The step's largest rise is from the surface before the step to the products apart. The barrier's saddle is that of the approach across the terrace, with the new bond's atoms still 4.7 Å apart. The new bond forms over another saddle than the barrier's, which r²SCAN+rVV10 puts at +0.32 eV from the surface before the step. At the path's end the new ligand is on 3 terrace atoms.", "values": [{"quantity": "barrier", "definition": "The energy of saddle 4 less that of the surface before the step. It's the path's largest rise from a minimum to a later saddle.", "eV": {"r²SCAN+rVV10": 0.37, "rev-vdW-DF2": 0.34, "RPBE": 0.32}, "agreement": "The slab's 2 methods with dispersion span 0.03 eV, or 8% of r²SCAN+rVV10's value.", "zero_point_term_to_add_eV": {"r²SCAN+rVV10": -0.02}}, {"quantity": "reverse barrier", "definition": "The energy of saddle 5 less that of the path's end. It's the largest such rise on the way back from the path's end, from a minimum that has the new bond, and before any clearly lower one that lacks it.", "eV": {"r²SCAN+rVV10": 0.08, "rev-vdW-DF2": 0.09, "RPBE": 0.08}, "agreement": "The slab's 2 methods with dispersion span 0.01 eV."}, {"quantity": "largest rise", "definition": "Each method's own largest rise from one state to a later one, between the reactants and the products, among the states that it calculated. In r²SCAN+rVV10 it's from the surface before the step to the products apart.", "eV": {"r²SCAN+rVV10": 5.86, "rev-vdW-DF2": 6.03, "RPBE": 4.82}, "agreement": "The slab's 2 methods with dispersion span 0.17 eV, or 3% of r²SCAN+rVV10's value.", "zero_point_term_to_add_eV": {"r²SCAN+rVV10": -0.05}}, {"quantity": "reaction energy", "definition": "The energy of the products apart less that of the surface before the step. It's negative where the step releases energy. The surface after was relaxed from an earlier path's end, and may not be in its lowest form.", "eV": {"r²SCAN+rVV10": 5.86, "rev-vdW-DF2": 6.03, "RPBE": 4.82}, "agreement": "The slab's 2 methods with dispersion agree on the sign, and span 0.17 eV, or 3% of r²SCAN+rVV10's value. RPBE, without dispersion, has the same sign as r²SCAN+rVV10.", "zero_point_term_to_add_eV": {"r²SCAN+rVV10": -0.05}}, {"quantity": "reaction energy before anything leaves", "definition": "The energy of the path's end less that of the surface before the step. The path's end may not be the adsorbed product's lowest form.", "eV": {"r²SCAN+rVV10": 0.25, "rev-vdW-DF2": 0.2, "RPBE": 0.23}, "agreement": "The slab's 2 methods with dispersion agree on the sign, and span 0.05 eV, or 20% of r²SCAN+rVV10's value. RPBE, without dispersion, has the same sign as r²SCAN+rVV10.", "zero_point_term_to_add_eV": {"r²SCAN+rVV10": -0.01}}, {"quantity": "desorption energy of what leaves", "definition": "The energy of the products apart less that of the path's end. It includes the surface's relaxation afterwards, and no barrier to it was searched for. The path's end may not be the adsorbed product's lowest form.", "eV": {"r²SCAN+rVV10": 5.61, "rev-vdW-DF2": 5.83, "RPBE": 4.59}, "agreement": "The slab's 2 methods with dispersion agree on the sign, and span 0.22 eV, or 4% of r²SCAN+rVV10's value. RPBE, without dispersion, has the same sign as r²SCAN+rVV10.", "zero_point_term_to_add_eV": {"r²SCAN+rVV10": -0.04}}], "rate_constants": {"about": "log₁₀ of rates in s⁻¹ over one saddle at one site, by harmonic transition-state theory. Each takes its method's energies, and r²SCAN+rVV10's quantum vibrations of the atoms that the zero-point terms cover, with those under 50 cm⁻¹ raised to that. The spread is that of the methods with dispersion. It isn't the whole error, since tunnelling, other paths, anharmonic motion and the other atoms' entropy are left out. None is given where a barrier is too low for the theory, or from a molecule that the method binds by under 3kT. They haven't been checked against measurements, and aren't rates of growth or etching.", "tables": [{"of": "From the surface before the step over saddle 4. The products lie above this saddle, so the whole step can be far slower.", "rates": [{"celsius": 25, "log10_per_second": {"r²SCAN+rVV10": 6.5, "rev-vdW-DF2": 6.9, "RPBE": 7.4}, "spread_in_decades": 0.4}, {"celsius": 250, "log10_per_second": {"r²SCAN+rVV10": 9.2, "rev-vdW-DF2": 9.4, "RPBE": 9.7}, "spread_in_decades": 0.2}, {"celsius": 600, "log10_per_second": {"r²SCAN+rVV10": 10.6, "rev-vdW-DF2": 10.7, "RPBE": 10.9}, "spread_in_decades": 0.1}]}]}, "notes": ["A separate search found no form of the adsorbed product that lies more than 0.05 eV below the path's end in r²SCAN+rVV10.", "In rev-vdW-DF2 the atoms' moments differ much from r²SCAN+rVV10's in the surface before the step, saddle 1, intermediate 1, saddle 2, saddle 3, saddle 4, saddle 5 and the path's end.", "In RPBE the atoms' moments differ much from r²SCAN+rVV10's in saddle 1, saddle 2, saddle 4, saddle 5 and the path's end."], "states": {"about": "All of these are r²SCAN+rVV10's, unless a key names another method. An atom's number is its place in the cell, and a bonded neighbour is any atom within about 1.3 times the sum of the covalent radii, which at a saddle can be a mere contact. Energies count from the surface before the step, with any arriving gas far away. An imaginary wavenumber is from DFT's curvature along a direction that the optimiser's model gave, so its size is a lower limit. Atoms' moments are Hirshfeld's. Where a molecule has no bound empty level, its LUMO is a state of its box. A d band's centre is taken from 10 eV below the Fermi level to 5 eV above. The dipole is the whole cell's, and is positive where its positive end is on top.", "in_order": [{"state": "the surface before the step", "is": "a minimum", "energy_eV": 0.0, "lengths_Å": {"Nb65–Cl66": 4.48, "Nb57–Cl66": 2.54, "Nb58–Cl66": 3.3, "Nb62–Cl66": 2.54}, "bonded_neighbours_Å": {"Nb57": "Cl66 2.54, 10 Nb at 2.68 to 3.48", "Nb58": "10 Nb at 2.75 to 3.30", "Nb62": "Cl66 2.54, 10 Nb at 2.68 to 3.48", "Nb65": "Nb49 2.52, Nb64 2.53, Nb61 2.92, Nb52 2.92", "Cl66": "Nb57 2.54, Nb62 2.54, Nb61 2.71"}, "bader_charges_e": {"Nb57": 0.11, "Nb58": -0.03, "Nb62": 0.11, "Nb65": -0.1, "Cl66": -0.74}, "moments_muB": {"cell": 0.87, "Nb57": -0.01, "Nb58": -0.01, "Nb62": -0.01, "Nb65": 1.02, "Cl66": 0.0}, "work_function_eV": 4.18, "d_band_centres_from_the_fermi_level_eV": {"Nb57": 0.61, "Nb58": 0.67, "Nb62": 0.61, "Nb65": 0.65}, "dipole_e_Å": 0.36}, {"state": "the path's start", "is": "a minimum", "energy_eV": 0.0, "lengths_Å": {"Nb65–Cl66": 4.48, "Nb57–Cl66": 2.54, "Nb58–Cl66": 3.3, "Nb62–Cl66": 2.54}}, {"state": "saddle 1", "is": "a saddle", "energy_eV": 0.33, "lengths_Å": {"Nb65–Cl66": 6.38, "Nb57–Cl66": 2.55, "Nb58–Cl66": 2.71, "Nb62–Cl66": 2.54}, "angles_deg": {"Nb57–Cl66–Nb65": 85, "Nb58–Cl66–Nb65": 136, "Nb62–Cl66–Nb65": 76}, "imaginary_wavenumber_per_cm": 42, "bonded_neighbours_Å": {"Nb57": "Cl66 2.55, 10 Nb at 2.80 to 3.45", "Nb58": "Cl66 2.71, 10 Nb at 2.76 to 3.38", "Nb62": "Cl66 2.54, 10 Nb at 2.79 to 3.45", "Nb65": "Nb52 2.47, Nb49 2.47, Nb53 3.15, Nb64 3.23", "Cl66": "Nb62 2.54, Nb57 2.55, Nb58 2.71"}, "bader_charges_e": {"Nb57": 0.12, "Nb58": 0.1, "Nb62": 0.13, "Nb65": -0.04, "Cl66": -0.74}, "moments_muB": {"cell": 0.79, "Nb57": 0.0, "Nb58": 0.0, "Nb62": -0.01, "Nb65": 1.22, "Cl66": 0.0}, "work_function_eV": 4.18, "dipole_e_Å": 0.36, "other_bonds_since_the_reactants": "Nb53–Nb65 formed, and Nb61–Nb65, Nb61–Cl66 and Nb64–Nb65 parted"}, {"state": "intermediate 1", "is": "a minimum", "energy_eV": 0.03, "lengths_Å": {"Nb65–Cl66": 5.25, "Nb57–Cl66": 2.55, "Nb58–Cl66": 2.68, "Nb62–Cl66": 2.55}, "bonded_neighbours_Å": {"Nb57": "Cl66 2.55, 10 Nb at 2.81 to 3.46", "Nb58": "Cl66 2.68, 10 Nb at 2.76 to 3.30", "Nb62": "Cl66 2.55, 10 Nb at 2.76 to 3.46", "Nb65": "Nb53 2.51, Nb52 2.53, Nb56 2.92, Nb49 2.97", "Cl66": "Nb62 2.55, Nb57 2.55, Nb58 2.68"}, "bader_charges_e": {"Nb57": 0.14, "Nb58": 0.12, "Nb62": 0.11, "Nb65": -0.1, "Cl66": -0.74}, "moments_muB": {"cell": 0.9, "Nb57": -0.01, "Nb58": 0.02, "Nb62": -0.01, "Nb65": 1.03, "Cl66": 0.0}, "work_function_eV": 4.2, "dipole_e_Å": 0.35, "other_bonds_since_the_reactants": "Nb53–Nb65 and Nb56–Nb65 formed, and Nb61–Nb65, Nb61–Cl66 and Nb64–Nb65 parted"}, {"state": "saddle 2", "is": "a saddle", "energy_eV": 0.37, "lengths_Å": {"Nb65–Cl66": 5.06, "Nb57–Cl66": 2.57, "Nb58–Cl66": 2.64, "Nb62–Cl66": 2.57}, "angles_deg": {"Nb57–Cl66–Nb65": 67, "Nb58–Cl66–Nb65": 63, "Nb62–Cl66–Nb65": 130}, "imaginary_wavenumber_per_cm": 42, "bonded_neighbours_Å": {"Nb57": "Cl66 2.57, 10 Nb at 2.67 to 3.40", "Nb58": "Cl66 2.64, 10 Nb at 2.79 to 3.34", "Nb62": "Cl66 2.57, 10 Nb at 2.79 to 3.40", "Nb65": "Nb53 2.46, Nb49 2.48, Nb54 3.19, Nb52 3.21", "Cl66": "Nb57 2.57, Nb62 2.57, Nb58 2.64"}, "bader_charges_e": {"Nb57": 0.11, "Nb58": 0.16, "Nb62": 0.11, "Nb65": -0.05, "Cl66": -0.74}, "moments_muB": {"cell": 0.88, "Nb57": -0.01, "Nb58": -0.01, "Nb62": 0.01, "Nb65": 1.26, "Cl66": 0.0}, "work_function_eV": 4.2, "dipole_e_Å": 0.35, "other_bonds_since_the_reactants": "Nb53–Nb65 and Nb54–Nb65 formed, and Nb61–Nb65, Nb61–Cl66 and Nb64–Nb65 parted"}, {"state": "intermediate 2", "is": "a minimum", "energy_eV": 0.1, "lengths_Å": {"Nb65–Cl66": 5.39, "Nb57–Cl66": 2.54, "Nb58–Cl66": 2.71, "Nb62–Cl66": 2.55}, "other_bonds_since_the_reactants": "Nb50–Nb65, Nb53–Nb65 and Nb54–Nb65 formed, and Nb52–Nb65, Nb61–Nb65 and Nb64–Nb65 parted"}, {"state": "saddle 3", "is": "a saddle", "energy_eV": 0.1, "lengths_Å": {"Nb65–Cl66": 5.68, "Nb57–Cl66": 2.53, "Nb58–Cl66": 2.92, "Nb62–Cl66": 2.53}, "angles_deg": {"Nb57–Cl66–Nb65": 68, "Nb58–Cl66–Nb65": 50, "Nb62–Cl66–Nb65": 111}, "imaginary_wavenumber_per_cm": 35, "bonded_neighbours_Å": {"Nb57": "Cl66 2.53, 10 Nb at 2.79 to 3.46", "Nb58": "10 Nb at 2.81 to 3.33, Cl66 2.92", "Nb62": "Cl66 2.53, 10 Nb at 2.79 to 3.46", "Nb65": "Nb54 2.52, Nb49 2.53, Nb53 2.95, Nb50 2.97", "Cl66": "Nb57 2.53, Nb62 2.53, Nb58 2.92, Nb61 2.96"}, "bader_charges_e": {"Nb57": 0.09, "Nb58": 0.09, "Nb62": 0.09, "Nb65": -0.11, "Cl66": -0.73}, "moments_muB": {"cell": 0.99, "Nb57": 0.01, "Nb58": -0.02, "Nb62": 0.01, "Nb65": 1.08, "Cl66": 0.0}, "work_function_eV": 4.21, "dipole_e_Å": 0.34, "other_bonds_since_the_reactants": "Nb50–Nb65, Nb53–Nb65 and Nb54–Nb65 formed, and Nb52–Nb65, Nb61–Nb65 and Nb64–Nb65 parted"}, {"state": "intermediate 3", "is": "a minimum", "energy_eV": 0.1, "lengths_Å": {"Nb65–Cl66": 5.39, "Nb57–Cl66": 2.55, "Nb58–Cl66": 3.24, "Nb62–Cl66": 2.54}, "other_bonds_since_the_reactants": "Nb50–Nb65, Nb53–Nb65 and Nb54–Nb65 formed, and Nb52–Nb65, Nb61–Nb65 and Nb64–Nb65 parted"}, {"state": "saddle 4", "is": "a saddle", "energy_eV": 0.37, "lengths_Å": {"Nb65–Cl66": 4.67, "Nb57–Cl66": 2.54, "Nb58–Cl66": 2.72, "Nb62–Cl66": 2.55}, "angles_deg": {"Nb57–Cl66–Nb65": 103, "Nb58–Cl66–Nb65": 128, "Nb62–Cl66–Nb65": 61}, "imaginary_wavenumber_per_cm": 34, "bonded_neighbours_Å": {"Nb57": "Cl66 2.54, 10 Nb at 2.75 to 3.45", "Nb58": "Cl66 2.72, 10 Nb at 2.81 to 3.29", "Nb62": "Cl66 2.55, 10 Nb at 2.81 to 3.45", "Nb65": "Nb49 2.46, Nb50 2.50, Nb54 3.17, Nb61 3.21", "Cl66": "Nb57 2.54, Nb62 2.55, Nb58 2.72"}, "bader_charges_e": {"Nb57": 0.11, "Nb58": 0.11, "Nb62": 0.13, "Nb65": -0.06, "Cl66": -0.74}, "moments_muB": {"cell": 0.91, "Nb57": -0.01, "Nb58": 0.01, "Nb62": -0.03, "Nb65": 1.24, "Cl66": 0.0}, "work_function_eV": 4.18, "dipole_e_Å": 0.36, "other_bonds_since_the_reactants": "Nb50–Nb65 and Nb54–Nb65 formed, and Nb52–Nb65, Nb61–Cl66 and Nb64–Nb65 parted"}, {"state": "intermediate 4", "is": "a minimum", "energy_eV": 0.2, "lengths_Å": {"Nb65–Cl66": 3.79, "Nb57–Cl66": 2.57, "Nb58–Cl66": 2.58, "Nb62–Cl66": 2.61}, "other_bonds_since_the_reactants": "Nb50–Nb65 and Nb62–Nb65 formed, and Nb52–Nb65, Nb61–Cl66 and Nb64–Nb65 parted"}, {"state": "saddle 5", "is": "a saddle", "energy_eV": 0.32, "lengths_Å": {"Nb65–Cl66": 3.35, "Nb57–Cl66": 2.53, "Nb58–Cl66": 3.07, "Nb62–Cl66": 2.55}, "angles_deg": {"Nb57–Cl66–Nb65": 114, "Nb58–Cl66–Nb65": 130, "Nb62–Cl66–Nb65": 67}, "imaginary_wavenumber_per_cm": 73, "bonded_neighbours_Å": {"Nb57": "Cl66 2.53, 10 Nb at 2.66 to 3.51", "Nb58": "10 Nb at 2.75 to 3.31, Cl66 3.07", "Nb62": "Cl66 2.55, 11 Nb at 2.80 to 3.51", "Nb65": "Nb50 2.49, Nb61 2.65, Nb49 2.67, Nb62 3.34", "Cl66": "Nb57 2.53, Nb62 2.55, Nb61 2.98, Nb58 3.07"}, "bader_charges_e": {"Nb57": 0.09, "Nb58": 0.01, "Nb62": 0.19, "Nb65": -0.02, "Cl66": -0.75}, "moments_muB": {"cell": 0.9, "Nb57": -0.01, "Nb58": 0.0, "Nb62": -0.01, "Nb65": 1.08, "Cl66": 0.01}, "work_function_eV": 4.18, "dipole_e_Å": 0.36, "other_bonds_since_the_reactants": "Nb50–Nb65 formed, and Nb52–Nb65 and Nb64–Nb65 parted"}, {"state": "the path's end", "is": "a minimum", "energy_eV": 0.25, "lengths_Å": {"Nb65–Cl66": 2.68, "Nb57–Cl66": 2.68, "Nb58–Cl66": 3.65, "Nb62–Cl66": 2.61}, "bonded_neighbours_Å": {"Nb57": "Cl66 2.68, 10 Nb at 2.71 to 3.39", "Nb58": "10 Nb at 2.71 to 3.32", "Nb62": "Cl66 2.61, 11 Nb at 2.81 to 3.40", "Nb65": "Nb50 2.48, Nb61 2.62, Nb49 2.80, Nb62 3.22, Cl66 2.68", "Cl66": "Nb62 2.61, Nb61 2.67, Nb57 2.68, Nb65 2.68"}, "bader_charges_e": {"Nb57": 0.06, "Nb58": -0.08, "Nb62": 0.19, "Nb65": 0.12, "Cl66": -0.77}, "moments_muB": {"cell": 0.72, "Nb57": -0.02, "Nb58": -0.01, "Nb62": -0.04, "Nb65": 0.9, "Cl66": 0.02}, "work_function_eV": 4.19, "dipole_e_Å": 0.36, "other_bonds_since_the_reactants": "Nb50–Nb65 and Nb62–Nb65 formed, and Nb52–Nb65 and Nb64–Nb65 parted"}, {"state": "the surface after the step", "is": "a minimum", "bonded_neighbours_Å": {"Nb57": "10 Nb at 2.78 to 3.29", "Nb58": "10 Nb at 2.78 to 3.29", "Nb62": "10 Nb at 2.78 to 3.29"}, "bader_charges_e": {"Nb57": -0.11, "Nb58": -0.11, "Nb62": -0.11}, "work_function_eV": 4.67, "dipole_e_Å": 0.04}, {"state": "the leaving gas", "is": "a molecule of NbCl", "lengths_Å": {"Nb65–Cl66": 2.29}, "bonded_neighbours_Å": {"Nb65": "Cl66 2.29", "Cl66": "Nb65 2.29"}, "bader_charges_e": {"Nb65": 0.63, "Cl66": -0.63}, "moments_muB": {"molecule": 4.0, "Nb65": 3.93}, "homo_lumo_gap_eV": {"r²SCAN+rVV10": 0.9}}]}, "structures": {"about": "Positions in Å of the reacting groups and the atoms that hold them, with the vacuum along +z. The minima and saddles are r²SCAN+rVV10's. The slab is periodic in its plane, so two bonded atoms may be printed a cell apart.", "the path's start": "Nb49 3.85 5.38 12.80; Nb50 2.81 8.11 12.91; Nb52 4.84 2.63 12.95; Nb53 6.71 5.34 12.92; Nb54 5.70 8.11 12.93; Nb57 -2.02 5.35 12.96; Nb58 -2.96 8.15 12.93; Nb61 0.96 5.37 13.05; Nb62 -0.01 8.19 12.96; Nb64 1.92 2.65 12.81; Nb65 2.93 3.99 14.70; Cl66 -0.73 6.57 14.79", "saddle 1": "Nb49 3.77 5.44 12.80; Nb50 2.78 8.19 12.93; Nb52 4.82 2.60 12.80; Nb53 6.59 5.31 12.94; Nb54 5.72 8.06 12.94; Nb57 -1.94 5.31 12.96; Nb58 -2.94 8.12 12.95; Nb61 0.93 5.36 12.95; Nb62 -0.01 8.16 12.96; Nb64 1.98 2.75 12.97; Nb65 4.36 4.03 14.75; Cl66 -1.31 6.97 14.79", "saddle 2": "Nb49 3.74 5.38 12.80; Nb50 2.82 8.12 12.92; Nb52 4.82 2.77 12.96; Nb53 6.75 5.36 12.79; Nb54 5.65 8.01 12.97; Nb57 -1.80 5.29 12.99; Nb58 -2.96 8.10 13.00; Nb61 0.87 5.36 12.94; Nb62 0.02 8.17 12.96; Nb64 1.97 2.68 12.93; Nb65 5.27 5.39 14.76; Cl66 -1.36 7.04 14.81", "saddle 3": "Nb49 3.80 5.35 12.79; Nb50 2.81 8.11 12.94; Nb52 4.81 2.65 12.93; Nb53 6.70 5.34 12.94; Nb54 5.71 8.10 12.80; Nb57 -1.89 5.27 12.96; Nb58 -2.82 8.08 12.99; Nb61 0.91 5.37 12.98; Nb62 -0.01 8.17 12.96; Nb64 1.92 2.68 12.93; Nb65 4.77 6.72 14.68; Cl66 -0.97 6.74 14.81", "saddle 4": "Nb49 3.85 5.29 12.81; Nb50 2.82 8.15 12.81; Nb52 4.84 2.56 12.93; Nb53 6.72 5.35 12.90; Nb54 5.64 8.02 12.96; Nb57 -1.94 5.31 12.96; Nb58 -2.91 8.11 12.97; Nb61 1.05 5.43 13.00; Nb62 -0.01 8.17 12.98; Nb64 1.91 2.72 12.93; Nb65 3.39 6.72 14.77; Cl66 -1.28 6.93 14.80", "saddle 5": "Nb49 3.88 5.31 12.92; Nb50 2.89 8.12 12.78; Nb52 4.84 2.58 12.93; Nb53 6.76 5.33 12.91; Nb54 5.72 8.05 12.96; Nb57 -2.00 5.31 12.95; Nb58 -2.94 8.11 12.96; Nb61 0.97 5.38 12.90; Nb62 0.03 8.18 12.97; Nb64 1.95 2.69 12.94; Nb65 2.42 6.63 14.73; Cl66 -0.93 6.68 14.79", "the path's end": "Nb49 3.87 5.32 12.93; Nb50 2.87 8.11 12.77; Nb52 4.84 2.59 12.93; Nb53 6.74 5.34 12.93; Nb54 5.72 8.05 12.95; Nb57 -1.96 5.37 12.96; Nb58 -2.98 8.13 12.93; Nb61 1.01 5.35 12.88; Nb62 -0.04 8.17 12.98; Nb64 1.95 2.66 12.93; Nb65 2.24 6.73 14.73; Cl66 -0.41 6.41 14.88"}, "notes_on_the_results": {"doubts": ["At saddle 4 none of the step's own bonds is clearly forming or breaking: each is either well beyond a bond's length or little changed by the unstable mode, in which Nb65 moves most. So it's either a very loose saddle or that of another motion on the way, such as a group's turning. Values that rest on it are this path's, and a better path may lie lower."]}, "run_times": ["search for an adatom's site with the learned potential PET-MAD and D3(BJ), 2 runs (66 atoms): 268 to 349 s each on 16 vCPUs (AMD EPYC).", "r²SCAN+rVV10 relaxation, with the learned potential PET-MAD choosing the steps, 3 runs (66 atoms): 134 to 297 s each on 16 vCPUs (AMD EPYC).", "r²SCAN+rVV10 single point, with a search for lower electronic states, 3 runs (66 atoms): 1,275 to 1,795 s each on 16 vCPUs (AMD EPYC).", "r²SCAN+rVV10 relaxations of a molecule in the DFT code, from several shapes and spins (2 atoms): 1,060 s on 8 vCPUs (AMD EPYC).", "search for the step's paths with the learned potential PET-MAD and D3(BJ) (66 atoms): 1,003 s on 16 vCPUs (AMD EPYC).", "starts for a second search with the learned potential PET-MAD and D3(BJ) (66 atoms): 190 s on 8 vCPUs (AMD EPYC).", "searches for saddles and their ends with a learned potential, and not DFT, 6 runs (66 atoms): 7 to 82 s each on one shared H100.", "single points on a second search's paths with the learned potential PET-MAD and D3(BJ) (66 atoms): 80 s on 4 vCPUs (AMD EPYC).", "r²SCAN+rVV10 relaxation, with the learned potential PET-MAD choosing the steps, 6 runs (64 to 66 atoms): 522 to 1,401 s each on 32 vCPUs (AMD EPYC, AMD EPYC 9755, Intel Xeon).", "r²SCAN+rVV10 single point, with a search for lower electronic states, 20 runs (64 to 66 atoms): 247 to 825 s each on 32 vCPUs (AMD EPYC, Intel Xeon, Intel Xeon 6975P-C).", "r²SCAN+rVV10 search for saddles and their ends in the DFT code, with the learned potential PET-MAD choosing the steps, 2 runs (66 atoms): 9,609 to 11,277 s each on 32 vCPUs (Intel Xeon, Intel Xeon 6975P-C).", "r²SCAN+rVV10 relaxation of a molecule in the DFT code, with the learned potential PET-MAD choosing the steps, 2 runs (2 atoms): 56 to 125 s each on 8 vCPUs (AMD EPYC).", "r²SCAN+rVV10 single point of a molecule in the DFT code, with a search for lower electronic states, 2 runs (2 atoms): 43 to 135 s each on 8 vCPUs (AMD EPYC).", "rev-vdW-DF2 single point of a molecule in the DFT code, with a search for lower electronic states (2 atoms): 76 s on 8 vCPUs (AMD EPYC).", "RPBE single point of a molecule in the DFT code, with a search for lower electronic states (2 atoms): 41 s on 8 vCPUs (AMD EPYC).", "rev-vdW-DF2 single point, with a search for lower electronic states, 4 runs (66 atoms): 179 to 344 s each on 32 vCPUs (Intel Xeon, Intel Xeon 6975P-C).", "RPBE single point, with a search for lower electronic states, 4 runs (66 atoms): 144 to 223 s each on 32 vCPUs (AMD EPYC, Intel Xeon, Intel Xeon 6975P-C).", "rev-vdW-DF2 single points on 4 structures in the DFT code, with a search for lower electronic states (66 atoms): 2,283 s on 32 vCPUs (Intel Xeon).", "RPBE single points on 4 structures in the DFT code, with a search for lower electronic states (66 atoms): 567 s on 32 vCPUs (AMD EPYC).", "r²SCAN+rVV10 force constants by finite differences in the DFT code (64 atoms): 1,269 s on 16 vCPUs (AMD EPYC).", "r²SCAN+rVV10 force constants by finite differences in the DFT code, 9 runs (66 atoms): 1,669 to 3,798 s each on 32 vCPUs (AMD EPYC, AMD EPYC 9755, Intel Xeon, Intel Xeon 6975P-C).", "r²SCAN+rVV10 force constants by finite differences in the DFT code (2 atoms): 206 s on 8 vCPUs (AMD EPYC).", "relaxations with a learned potential, and not DFT (66 atoms): 1 s on one shared H100.", "r²SCAN+rVV10 rough relaxation of a proposed saddle across its mode in the DFT code, with the learned potential PET-MAD choosing the steps, 4 runs (66 atoms): 454 to 795 s each on 32 vCPUs (AMD EPYC, AMD EPYC 9755).", "r²SCAN+rVV10 rough relaxation of a proposed minimum in the DFT code, with the learned potential PET-MAD choosing the steps, 3 runs (66 atoms): 487 to 531 s each on 32 vCPUs (AMD EPYC 9755).", "rev-vdW-DF2 single points on 6 structures in the DFT code, with a search for lower electronic states (66 atoms): 1,160 s on 32 vCPUs (Intel Xeon 6975P-C).", "RPBE single points on 6 structures in the DFT code, with a search for lower electronic states (66 atoms): 1,566 s on 32 vCPUs (Intel Xeon 6975P-C)."]}